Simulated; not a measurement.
{"formula": "CsN2H5S2O6", "space_group": "P2_12_12_1", "property": "spin–orbit splittings at the band edges", "method": {"name": "r²SCAN with spin–orbit coupling", "program": "dft", "known_error": "In our tests on 11 semiconductors with no atom heavier than tellurium, r²SCAN's split-off energies were typically 5% under the measured ones (in Carrier and Wei, arXiv:cond-mat/0403409), while its gaps are usually too narrow, and its spin splittings have had only one test against measurement (Sakano et al., arXiv:1205.3005)."}, "notes": ["The bands, and so the gap, were made self-consistent with spin–orbit coupling, with no atom moved.", "The remaining notes are on the crystal's structure and ground state.", "The gap in r²SCAN+rVV10 is typically 20 to 30% too narrow, by our tests."], "structure": {"cell": {"a": 5.164, "b": 6.158, "c": 24.37}, "sites": [["Cs", "4a", 0.0908, 0.025, 0.3434], ["N", "4a", 0.0183, 0.9932, 0.5411], ["N", "4a", 0.0646, 0.4948, 0.7671], ["H", "4a", 0.041, 0.6378, 0.7465], ["H", "4a", 0.0664, 0.0586, 0.5796], ["H", "4a", 0.0799, 0.8332, 0.5382], ["H", "4a", 0.0956, 0.087, 0.5097], ["H", "4a", 0.2505, 0.4849, 0.7813], ["S", "4a", 0.1444, 0.9819, 0.6817], ["S", "4a", 0.178, 0.4962, 0.4661], ["O", "4a", 0.0973, 0.1612, 0.6428], ["O", "4a", 0.1045, 0.9961, 0.2088], ["O", "4a", 0.0972, 0.7705, 0.657], ["O", "4a", 0.0865, 0.6497, 0.4262], ["O", "4a", 0.1241, 0.27, 0.4538], ["O", "4a", 0.1365, 0.5538, 0.5231]], "relaxed_in": "r²SCAN+rVV10", "starting_structure": "a measured one from the Crystallography Open Database"}, "values": {"r²SCAN_gap_without_the_coupling_eV": 5.97, "r²SCAN_gap_with_the_coupling_eV": 5.97, "valence_top_at": "Γ", "conduction_bottom_at": "Γ", "valence_spin_splitting_meV": 0, "conduction_spin_splitting_meV": 0, "conduction_spin_splitting_coefficient_α_eV_Å": "under 0.05"}, "ground_state": {"method": "r²SCAN+rVV10", "program": "dft", "energy_above_hull_meV_per_atom": 58, "magnetic_order": "none"}, "notes_on_the_results": {"notes": ["Without the coupling, neither edge is a threefold level that lies clear of the other bands, so no split-off energy is given.", "Spins at the valence edge: the band's two branches lie within 1 meV of each other. At Γ the level is fourfold, or nearly, so no one linear coefficient describes it.", "Spins at the conduction edge: the band's two branches lie within 1 meV of each other. Near Γ they have no splitting that is linear in k, or one with a coefficient under 0.05 eV Å."]}, "run_times": {"this_property": ["r²SCAN single point, 2 runs (64 atoms): 16 s (18 k-points) and 30 s (48 k-points) on 16 vCPUs (AMD EPYC).", "r²SCAN single point with band energies, 2 runs (64 atoms, 18 k-points): 26 s (bands at 9 k-points) and 51 s (bands at 43 k-points) on 16 vCPUs (AMD EPYC).", "r²SCAN+SOC single point with band energies (64 atoms, 18 k-points, with a search for the band edges over many further k-points): 4.5 min on 16 vCPUs (AMD EPYC).", "Together these used 1.7 vCPU-hours."]}}